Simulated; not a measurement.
{"formula": "KIn(TeO3)2", "space_group": "Pnma", "property": "the gap in a hybrid whose share of exact exchange follows the crystal's screening", "method": {"name": "a dielectric-dependent hybrid, starting from the crystal as relaxed in r²SCAN", "program": "dft", "run_in": "DD-r²SCANH with spin–orbit coupling", "in_general": "DD-r²SCANH is r²SCAN with a share 1/ε∞ of exact exchange at every range. Elements beyond Ni bring spin–orbit coupling, except beside some lanthanides. Zero-point motion, narrowing wide gaps by up to 1 eV, is omitted. Allowing for both, over 39 solids (Riemelmoser et al., 2026, Nat. Commun. 17, 8323) its mean error was 0.1 eV for gaps under 4.5 eV and 0.4 above. HSE06 rivals it only below 2 eV. The DFT code gives the permittivity and the levels, and our own scripts find the band edges among them.", "caveats": ["This hybrid has no fitted number, but its authors chose r²SCAN as its base by agreement with measured band gaps, and this crystal may have been among those compared."]}, "notes": ["The DFT code calculated the crystal as relaxed in r²SCAN, with no atom moved, in the dielectric-dependent hybrid DD-r²SCANH, which here is r²SCAN with 27.7% exact exchange at every range."], "values": {"band_gap_by_DD-r²SCANH_in_eV": 5.24, "excess_of_the_least_direct_gap_over_the_band_gap_by_DD-r²SCANH_in_eV": 0, "electronic_permittivity_by_r²SCAN": 3.62}, "structure": {"cell": {"a": 13.387, "b": 5.852, "c": 8.313}, "sites": [["K", "4c", 0.129, 0.25, 0.0024], ["In", "4c", 0.4064, 0.25, 0.7891], ["Te", "4c", 0.1978, 0.25, 0.5122], ["Te", "4c", 0.4255, 0.25, 0.2137], ["O", "4c", 0.3363, 0.25, 0.5531], ["O", "4c", 0.4878, 0.25, 0.012], ["O", "8d", 0.0051, 0.5078, 0.8064], ["O", "8d", 0.2023, 0.005, 0.3676]], "relaxed_in": "r²SCAN", "starting_structure": "a measured one from the Crystallography Open Database"}, "notes_on_the_results": {"notes": ["That share is the inverse of the electronic permittivity, which by perturbation theory in r²SCAN is 3.62, the mean of the principal values 3.50, 3.54 and 3.81.", "Band gap in DD-r²SCANH, with spin–orbit coupling: 5.24 eV, direct, at Γ. Without the coupling the band gap is the same. The change that the coupling makes was found on a coarser k-mesh."]}, "run_times": {"this_calculation": ["r²SCAN DFPT permittivity and Born charges with their ground state (40 atoms, 18 k-points, further k-points of its own for the field's response): 50 s on 16 vCPUs (AMD EPYC).", "r²SCAN-based global hybrid single point with band energies (40 atoms, 18 k-points, bands at 6 k-points): 8.4 min on 32 vCPUs (AMD EPYC).", "r²SCAN-based global hybrid single point with band energies (40 atoms, 8 k-points, bands at 4 k-points): 2.9 min on 16 vCPUs (AMD EPYC).", "r²SCAN+SOC single point with band energies (40 atoms, 12 k-points, with a search for the band edges over many further k-points): 22 s on 16 vCPUs (AMD EPYC).", "r²SCAN-based global hybrid+SOC single point (40 atoms, 8 k-points): 44 min on 32 vCPUs (Intel Xeon).", "Together these used 29 vCPU-hours."]}}